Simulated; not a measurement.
{"material": "amorphous SiO₂/largely crystalline HfO₂ with an oxide layer of 75% Lu and 25% Ho", "family": "dipole layers between amorphous silica and largely crystalline hafnia", "design": {"dopant": "Ho", "codopant": "Lu", "share": 75}, "added_cations_1e14_per_cm2": {"Ho": 1.81, "Lu": 5.44}, "method": "Learned potentials made this structure. NEP89 quenched the two films, and PET-MAD relaxed them, and then, with every mass set to 25 u, melted the middle of the stack at 5000 K, held it at 3200 K for 4.5 ps, cooled it to 1400 K in 9 ps and then to 100 K, and relaxed it. r²SCAN in our DFT code at 500 eV (PAW, Γ point, dipole correction) then relaxed it for up to 12 steps, towards 0.12 eV/Å. Atoms tagged 0 stayed where the potentials put them, and those tagged 2 moved as one body. The undoped stacks' and crystalline oxides' values were calculated beforehand in our DFT code, with the same PAW files. A threshold shift is the vacuum step of a blank, which is the same stack with a layer of HfO₂, less this stack's. The learned potential is poor for open 4f shells, so it melted Y in place of Ho, and only the DFT relaxation tells the two apart. There Ho is trivalent, with its 4f electrons held in the core, so their levels are left out of the gap.", "check_against_measurements": "This method missed its check: for six elements, differences between mean shifts were 0.32 V off, where 0.25 was allowed and predicting no change gives 0.44. That supports a large change's direction, and not its size. The other quantities are unchecked. No measured shift was compared for Ho. No measured shift was compared for Lu.", "limits": "There is no silicon channel, gate metal or fixed charge, and the layer was put at the interface by hand. The potentials have no explicit long-range electrostatics. PET-MAD's energies favour large dipoles more than r²SCAN's do, so it probably exaggerates differences between layers. The slab's free faces can set its gap. The melt's height is fixed by an assumed volume for each oxide, which the added thickness mostly repeats.", "note": "This is one small glass. Its step scatters from glass to glass by 0.6 to 1.2 V, depending on the layer, so only the mean of many is a prediction. A state's shares are as our DFT code divides it among the atoms, and another division would give other shares.", "caution": "Some of these results are doubtful; see the notes after them.", "zero_of_the_shifts": "The blank only adds HfO₂ to HfO₂, which should shift nothing, yet its vacuum step lies 0.26 ± 0.05 V from that of the stack with no layer, for an unknown cause. So the zero of these shifts is unsure by about that much, and those from the blank were mostly more negative than the measured ones. This layer's mean shift is negative from the blank and positive from the stack with no layer, so the calculation doesn't show which way it moves a threshold.", "threshold_shift_of_all_cells_V": {"mean": -0.136, "standard_error": 0.077, "cells": 128, "mean_from_the_stack_with_no_layer": 0.129}, "r2SCAN": {"vacuum_step_hafnia_less_silica_eV": -1.391, "slab_gap_eV": 3.894, "highest_filled_state_shares": {"Si": 0.0, "O": 0.88, "Hf": 0.02, "Ho": 0.0, "Lu": 0.09}, "lowest_empty_state_shares": {"Si": 0.0, "O": 0.4, "Hf": 0.59, "Ho": 0.0, "Lu": 0.01}, "threshold_shift_V": -0.461, "largest_force_left_eV_per_angstrom": 1.213, "dopants": {"Ho": {"effective_coordination_number": 5.38, "oxygen_bond_angstrom": 2.263, "share_of_its_oxygens_on_Si": 0.17, "share_of_its_oxygens_on_Hf": 0.75}, "Lu": {"effective_coordination_number": 4.97, "oxygen_bond_angstrom": 2.213, "share_of_its_oxygens_on_Si": 0.26, "share_of_its_oxygens_on_Hf": 0.65}}, "Si_O_Si_bridges": 45, "oxygens_on_one_Si": 6, "O_O_bonds": 0}, "structure_from_the_learned_potentials": {"cell_angstrom": [10.5, 10.5, 29.0], "elements": "Si Si Si O O O O O Si O O O O O O O O O Si O Si O O O Si O O O O O Si O Si O O Si Si O Si Si Si O O O Si O O O Si O O Si O Si Si O O O O O O O O Si O O O Si Si O Si Si Hf O O Hf Hf O Hf O O O O O O Hf O Hf O Hf Hf O O Hf Hf O O O O Hf O O Hf O O O O Hf Hf Hf O Hf O O O O O Hf O O O O O Hf O Hf Hf O Hf O O O Hf O Hf O O O O O Hf O O O Ho O O Lu O O O O O O O Lu Lu Ho Lu O Lu O O Lu", "tags": "10100011001001011011010010101011010110001111011001101101000110010101100012212221222112122222121212221112112111221111212111212122111122222121112111111111111111111111", "positions_angstrom": [[3.524, 8.051, 12.733], [5.356, 6.507, 5.874], [5.54, 1.516, 9.245], [4.18, 5.397, 5.713], [1.628, 4.806, 5.641], [1.114, 8.47, 7.808], [4.933, 2.379, 10.481], [7.862, 5.739, 12.024], [8.049, 5.33, 6.086], [6.78, 2.412, 8.538], [3.264, 1.789, 12.465], [6.089, 2.103, 6.022], [2.906, 4.525, 7.937], [5.636, 8.984, 19.575], [0.042, 10.028, 6.009], [8.606, 3.209, 11.77], [4.124, 6.526, 12.558], [6.75, 5.894, 5.28], [2.976, 5.604, 9.118], [4.248, 9.116, 11.73], [1.043, 8.726, 6.216], [5.543, 8.037, 9.766], [2.514, 9.02, 5.656], [9.442, 9.755, 8.342], [0.635, 1.851, 9.459], [4.476, 9.098, 7.56], [1.965, 7.832, 12.298], [7.927, 3.803, 6.594], [1.396, 10.309, 12.512], [8.487, 1.21, 6.791], [8.746, 4.756, 11.189], [1.907, 1.148, 10.217], [0.017, 8.71, 8.966], [10.314, 5.076, 11.733], [3.513, 2.834, 6.0], [1.902, 1.178, 11.85], [9.561, 1.86, 11.794], [0.571, 7.324, 5.555], [4.574, 1.642, 6.373], [4.758, 7.742, 8.394], [4.809, 2.368, 12.113], [9.787, 1.411, 10.259], [5.851, 0.082, 9.954], [5.976, 1.721, 12.944], [0.358, 5.767, 5.994], [0.877, 3.428, 9.835], [0.662, 9.134, 10.37], [5.62, 6.753, 7.456], [9.351, 6.058, 8.52], [1.592, 5.828, 9.928], [8.861, 4.906, 9.579], [4.083, 9.208, 5.979], [4.057, 5.149, 10.245], [1.117, 4.642, 10.891], [9.804, 0.37, 7.213], [9.658, 7.389, 9.333], [4.896, 7.964, 5.255], [0.142, 5.61, 7.615], [4.504, 1.344, 7.978], [6.853, 9.074, 11.988], [4.742, 3.963, 12.546], [0.369, 1.413, 7.918], [4.37, 0.25, 5.555], [3.878, 5.116, 11.852], [9.456, 5.36, 5.259], [9.914, 8.407, 12.696], [3.315, 7.041, 8.56], [0.766, 8.881, 11.98], [5.703, 9.226, 10.908], [8.207, 6.273, 7.406], [3.06, 4.377, 6.314], [7.349, 2.369, 7.002], [1.04, 0.467, 19.581], [9.825, 5.242, 23.689], [6.328, 8.049, 23.744], [8.177, 5.692, 19.341], [1.079, 9.2, 23.314], [9.827, 10.492, 23.69], [8.076, 3.949, 23.318], [7.762, 0.457, 18.409], [1.077, 7.73, 21.923], [1.075, 5.206, 21.731], [2.826, 5.242, 23.685], [9.964, 2.733, 14.719], [5.923, 1.555, 20.042], [2.827, 1.366, 22.215], [7.138, 4.018, 18.626], [8.079, 9.199, 23.318], [6.324, 2.799, 23.745], [6.326, 1.363, 22.22], [1.076, 3.95, 23.313], [8.074, 2.478, 21.932], [7.922, 4.607, 14.845], [2.828, 6.616, 22.215], [10.31, 1.104, 16.095], [4.585, 10.455, 21.732], [6.341, 2.504, 15.836], [2.828, 8.052, 23.74], [4.582, 5.206, 21.733], [4.577, 3.95, 23.315], [1.052, 1.348, 17.862], [8.58, 7.756, 14.97], [0.646, 4.963, 18.859], [8.078, 7.729, 21.929], [4.697, 5.036, 18.747], [1.077, 6.87, 18.016], [8.076, 5.203, 21.735], [9.449, 4.281, 16.012], [1.234, 7.917, 19.637], [4.194, 3.445, 19.802], [4.58, 7.73, 21.927], [9.825, 1.364, 22.218], [0.903, 4.053, 17.07], [10.306, 9.32, 19.402], [8.366, 0.647, 15.235], [2.316, 3.826, 19.237], [8.076, 10.454, 21.735], [8.327, 2.406, 19.042], [6.326, 5.24, 23.692], [8.11, 7.634, 18.47], [8.823, 0.864, 12.748], [10.487, 9.701, 16.328], [1.075, 10.455, 21.731], [4.589, 8.829, 15.994], [9.83, 8.051, 23.741], [4.544, 0.131, 19.388], [4.581, 9.2, 23.316], [1.075, 2.479, 21.924], [2.448, 2.761, 17.152], [2.967, 1.414, 20.109], [6.429, 6.47, 20.144], [2.916, 6.794, 20.105], [6.328, 6.613, 22.219], [4.578, 2.48, 21.926], [9.826, 6.615, 22.217], [6.327, 10.49, 23.694], [2.828, 10.492, 23.684], [4.755, 7.326, 17.244], [2.825, 2.802, 23.739], [10.045, 6.542, 20.108], [4.752, 7.05, 19.211], [4.353, 2.518, 18.038], [9.827, 2.801, 23.742], [9.313, 5.559, 17.586], [9.633, 7.818, 16.858], [2.288, 4.541, 12.072], [9.795, 1.365, 20.136], [7.639, 2.492, 14.066], [3.434, 3.903, 15.825], [9.102, 2.484, 17.216], [0.662, 2.247, 12.296], [2.557, 9.467, 19.34], [3.635, 8.462, 14.292], [4.633, 10.367, 17.331], [9.564, 3.997, 19.615], [7.942, 9.313, 19.701], [6.719, 0.608, 16.562], [1.517, 3.6, 14.223], [8.04, 9.495, 13.698], [0.168, 5.326, 14.742], [9.202, 6.404, 13.551], [6.264, 9.407, 15.296], [1.721, 1.81, 15.494], [5.364, 4.056, 16.786]]}, "structure_after_r2SCAN": {"cell_angstrom": [10.5, 10.5, 29.0], "elements": "Si Si Si O O O O O Si O O O O O O O O O Si O Si O O O Si O O O O O Si O Si O O Si Si O Si Si Si O O O Si O O O Si O O Si O Si Si O O O O O O O O Si O O O Si Si O Si Si Hf O O Hf Hf O Hf O O O O O O Hf O Hf O Hf Hf O O Hf Hf O O O O Hf O O Hf O O O O Hf Hf Hf O Hf O O O O O Hf O O O O O Hf O Hf Hf O Hf O O O Hf O Hf O O O O O Hf O O O Ho O O Lu O O O O O O O Lu Lu Ho Lu O Lu O O Lu", "tags": "10100011001001011011010010101011010110001111011001101101000110010101100012212221222112122222121212221112112111221111212111212122111122222121112111111111111111111111", "positions_angstrom": [[3.481, 8.074, 12.592], [5.356, 6.507, 5.874], [5.537, 1.534, 9.209], [4.18, 5.397, 5.713], [1.628, 4.806, 5.641], [1.114, 8.47, 7.808], [4.814, 2.406, 10.359], [7.634, 5.583, 11.995], [8.049, 5.33, 6.086], [6.78, 2.412, 8.538], [3.242, 1.782, 12.429], [6.089, 2.103, 6.022], [2.906, 4.525, 7.937], [4.869, 9.737, 19.168], [0.042, 10.028, 6.009], [8.496, 3.151, 11.587], [4.102, 6.534, 12.549], [6.75, 5.894, 5.28], [2.931, 5.612, 9.109], [4.272, 9.125, 11.636], [1.043, 8.726, 6.216], [5.597, 8.037, 9.734], [2.514, 9.02, 5.656], [9.442, 9.755, 8.342], [0.587, 1.828, 9.471], [4.476, 9.098, 7.56], [1.956, 7.85, 12.111], [7.927, 3.803, 6.594], [1.395, 10.369, 12.479], [8.487, 1.21, 6.791], [8.698, 4.722, 11.197], [1.902, 1.228, 10.22], [0.017, 8.71, 8.966], [10.264, 5.029, 11.755], [3.513, 2.834, 6.0], [1.829, 1.283, 11.855], [9.541, 1.905, 11.806], [0.571, 7.324, 5.555], [4.574, 1.642, 6.373], [4.758, 7.742, 8.394], [4.707, 2.327, 11.969], [9.769, 1.324, 10.297], [5.882, 0.117, 9.931], [5.958, 1.675, 12.688], [0.358, 5.767, 5.994], [0.76, 3.44, 9.762], [0.776, 9.24, 10.248], [5.62, 6.753, 7.456], [9.351, 6.058, 8.52], [1.529, 5.816, 9.892], [8.83, 4.957, 9.595], [4.083, 9.208, 5.979], [4.015, 5.178, 10.236], [1.051, 4.612, 10.841], [9.804, 0.37, 7.213], [9.669, 7.389, 9.349], [4.896, 7.964, 5.255], [0.142, 5.61, 7.615], [4.504, 1.344, 7.978], [6.873, 9.118, 11.932], [4.745, 3.951, 12.441], [0.369, 1.413, 7.918], [4.37, 0.25, 5.555], [3.808, 5.125, 11.83], [9.456, 5.36, 5.259], [9.918, 8.497, 12.391], [3.315, 7.041, 8.56], [0.803, 8.974, 11.844], [5.71, 9.253, 10.831], [8.207, 6.273, 7.406], [3.06, 4.377, 6.314], [7.349, 2.369, 7.002], [0.236, 1.291, 19.089], [9.016, 6.055, 23.262], [5.52, 8.862, 23.318], [7.443, 6.529, 18.948], [0.27, 10.013, 22.886], [9.018, 11.305, 23.263], [7.267, 4.762, 22.891], [6.918, 1.416, 18.005], [0.268, 8.543, 21.496], [0.267, 6.018, 21.304], [2.017, 6.055, 23.258], [9.088, 3.734, 14.314], [4.949, 2.365, 19.59], [2.018, 2.179, 21.788], [6.425, 4.85, 18.21], [7.27, 10.012, 22.891], [5.515, 3.612, 23.318], [5.517, 2.176, 21.793], [0.268, 4.763, 22.886], [7.266, 3.291, 21.504], [6.74, 5.402, 15.0], [2.019, 7.429, 21.788], [9.466, 2.003, 15.591], [3.777, 11.268, 21.305], [5.177, 3.325, 15.21], [2.019, 8.865, 23.313], [3.774, 6.019, 21.306], [3.769, 4.763, 22.888], [0.293, 2.15, 17.373], [7.829, 8.502, 14.664], [-0.044, 5.786, 18.402], [7.269, 8.542, 21.502], [3.947, 5.721, 18.342], [0.334, 7.73, 17.584], [7.267, 6.016, 21.308], [8.571, 5.214, 15.698], [0.409, 8.732, 19.235], [3.494, 4.033, 19.291], [3.771, 8.543, 21.5], [9.016, 2.177, 21.791], [0.142, 4.936, 16.57], [9.527, 10.144, 18.879], [7.443, 1.774, 14.989], [1.578, 4.58, 18.706], [7.268, 11.266, 21.308], [7.631, 3.272, 18.616], [5.518, 6.053, 23.265], [7.337, 8.465, 18.071], [9.027, 0.99, 12.965], [9.388, 10.594, 15.89], [0.267, 11.268, 21.304], [4.085, 9.404, 15.775], [9.021, 8.864, 23.314], [3.654, 0.784, 19.006], [3.772, 10.013, 22.889], [0.266, 3.292, 21.497], [1.704, 3.606, 16.676], [2.134, 2.213, 19.678], [5.672, 7.238, 19.747], [2.079, 7.557, 19.666], [5.52, 7.426, 21.792], [3.769, 3.293, 21.499], [9.018, 7.428, 21.79], [5.519, 11.303, 23.267], [2.02, 11.305, 23.257], [4.305, 7.86, 16.914], [2.016, 3.615, 23.312], [9.271, 7.398, 19.697], [3.981, 7.66, 18.861], [3.596, 3.24, 17.48], [9.019, 3.614, 23.315], [8.611, 6.456, 17.248], [8.871, 8.651, 16.496], [2.227, 4.595, 12.035], [9.029, 2.18, 19.704], [6.808, 3.512, 13.765], [2.604, 4.884, 15.41], [8.425, 3.378, 16.841], [0.61, 2.374, 12.218], [1.757, 10.274, 18.984], [3.474, 8.606, 14.097], [3.733, 11.009, 16.962], [8.878, 4.854, 19.213], [7.106, 10.204, 19.203], [5.675, 1.637, 16.271], [0.685, 4.696, 14.026], [7.383, 10.421, 13.788], [-0.803, 6.287, 14.419], [8.297, 7.338, 13.051], [5.695, 10.223, 15.263], [0.889, 2.766, 15.029], [4.665, 5.07, 16.222]]}, "notes_on_the_results": {"known_limit": "Where our DFT code holds a lanthanide's 4f shell in the core, it uses pslibrary's PAW files with an added f projector. That projector was set by agreement with VASP, so a repeat in VASP isn't wholly independent. "}, "run_times": ["melt and quench of 2 cells with the learned potential PET-MAD, 64 runs (164 atoms): 2,231 to 6,120 s each on 4 vCPUs (AMD EPYC, Intel Xeon).", "r²SCAN relaxation in our DFT code, 128 runs (164 atoms): 119 to 1,340 s each on 16 vCPUs (AMD EPYC, Intel Xeon).", "HSE06 single point in our DFT code, 4 runs (164 atoms): 562 to 1,025 s each on 16 vCPUs (AMD EPYC, Intel Xeon)."]}